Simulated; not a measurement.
{"formula": "Pd8BAs2", "space_group": "C2/m", "property": "Bader charges", "method": {"name": "r²SCAN, with Bader's analysis of the density", "program": "our DFT code", "known_error": "In our tests on over 100 crystals, our DFT code's and VASP's mean charges of an element differed by 0.01 e in the median, and by about 0.3 e at most, in perchlorates, where our DFT code's match a calculation with all the electrons."}, "notes": ["Sites are numbered by element in the order of the structure's list, and are given only where an element's atoms differ by 0.05 e or more.", "A Bader charge is not an oxidation state: in a salt it's usually smaller, and in an alloy it also counts how the atoms share the space.", "Our own script averages the atoms' charges, and gives any maximum of the density on a bond between two like atoms of a non-metal or metalloid to those atoms.", "Electrons between the atoms, as in an electride, count as an atom's unless the density has a maximum there."], "structure": {"cell": {"a": 14.373, "b": 4.271, "c": 5.516, "beta": 110.37}, "sites": [["Pd", "4i", 0.0884, 0, 0.401], ["Pd", "4i", 0.1511, 0, 0.9592], ["Pd", "4i", 0.2941, 0, 0.7002], ["Pd", "4i", 0.4768, 0, 0.2108], ["B", "2a", 0, 0, 0], ["As", "4i", 0.3264, 0, 0.3031]], "relaxed_in": "r²SCAN", "starting_structure": "a calculated one from the Alexandria database"}, "values": {"mean_charges_e": {"Pd": -0.06, "B": 0.18, "As": 0.16}, "charges_of_unlike_sites_e": {"Pd1": -0.09, "Pd2": -0.07, "Pd3": -0.05, "Pd4": -0.04}, "mean_basin_volumes_Å3": {"Pd": 15.3, "B": 7.6, "As": 14.3}}, "ground_state": {"method": "r²SCAN", "program": "our DFT code", "energy_above_hull_meV_per_atom": 87, "magnetic_order": "none"}, "run_times": {"this_property": ["Our DFT code, r²SCAN single point with Bader charges (11 atoms, 576 k-points): 28 s on 16 vCPUs (Intel Xeon)."]}}